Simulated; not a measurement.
{"formula": "CuMn5O12", "space_group": "C2/m", "property": "refractive index and optical absorption", "method": {"name": "r²SCAN+U+rVV10 by independent particles, moved to HSE06's gap, without excitons, local fields, phonons or spin–orbit coupling", "program": "dft", "known_error": "We have no test on magnets, and in our tests on 54 other crystals with direct gaps over 1.2 eV, it missed the refractive index measured below the gap by 3% on average."}, "notes": ["HSE06 can hold up moments and open a false gap in a compound that is really a metal, as many with one d electron or a mixed valence are.", "The onsets share the error of HSE06's gap. In our tests on 44 magnetic insulators of 3d metals, HSE06 missed the measured gap, mostly an edge of absorption, by 0.7 eV on average, and was usually too wide.", "Coordinates of k are in the reciprocal axes of the conventional cell.", "The remaining notes are on the crystal's structure and ground state.", "r²SCAN binds monovalent Cu in oxides too weakly against divalent Cu and the metal, by about 0.1 eV for each Cu atom in our test against measurement. So it makes Cu₂O unstable against CuO and Cu, though the real one is stable.", "r²SCAN+U+rVV10 can choose the wrong magnetic order, or give one to a crystal that really has none."], "caution": "Some of these results are doubtful; see the notes after them.", "values": {"refractive_index_at_long_wavelengths": 2.67, "electronic_permittivity": 7.11, "refractive_index_at_589_nm": 3.02, "refractive_index_at_589_nm_by_polarisation": {"perpendicular to the ab plane": 2.47, "along b": 3.2, "along a": 3.31}, "birefringence_at_long_wavelengths": 0.626, "birefringence_at_589_nm": 0.839, "abbe_number": null, "onset_of_direct_absorption_at_1_per_μm_eV": 1.78, "onset_above_band_gap_eV": 0.4, "onset_of_direct_absorption_at_10_per_μm_eV": 2.44, "direct_absorption_at_589_nm_per_μm": 0, "efficiency_of_an_ideal_solar_cell_0.5_μm_thick_by_direct_absorption_percent": 14.4}, "structure": {"cell": {"a": 4.943, "b": 8.627, "c": 8.907, "beta": 80.06}, "sites": [["Cu", "2a", 0, 0, 0], ["Mn", "2d", 0, 0.5, 0.5], ["Mn", "4g", 0, 0.3314, 0], ["Mn", "4h", 0, 0.1666, 0.5], ["O", "4i", 0.1326, 0, 0.6076], ["O", "4i", 0.2916, 0, 0.1053], ["O", "8j", 0.1327, 0.3335, 0.6078], ["O", "8j", 0.2064, 0.1706, 0.8901]], "relaxed_in": "r²SCAN+U+rVV10 (U = 1.7 eV on Mn)", "starting_structure": "a calculated one from the Alexandria database"}, "ground_state": {"method": "r²SCAN+U+rVV10", "program": "dft", "energy_above_hull_meV_per_atom": 126, "magnetic_order": "ferrimagnetic", "kind_of_order_is_decided_in_this_method": false}, "notes_on_the_results": {"notes": ["Every transition is moved up by 1.28 eV, which makes the least direct gap 1.67 eV, as in HSE06. The band gap in HSE06 is 1.38 eV, and without phonons nothing is absorbed between the two.", "The transition across r²SCAN+U+rVV10's least direct gap, at the zone-boundary point k = (0, 1, 0), is forbidden or nearly so: its Kane energy 2|p|²/m is under 0.01 eV. The first transition at that point whose mean Kane energy is 1 eV or more lies 2.59 eV higher.", "Some polarisation reaches 1 per μm at 1.74 eV, but from 1.96 to 2.21 eV none does, and only at 2.36 eV do they all. The first polarisation lies at 6° from a and the last along b, 90° apart. In between, the strongest absorption falls back to 0.00 per μm, at 2.08 eV.", "Up to 9 eV, the mean ε₂, smoothed, has 6 peaks, of which the lowest in energy and the most prominent are 0.37 at 1.9 eV, 5.4 at 2.9 eV, 10 at 4.7 eV and 7.9 at 6.5 eV.", "The mean index rises by 0.4161 from 656 to 486 nm, for an Abbe number of 4.9, which doesn't count, since the crystal absorbs at or near those wavelengths.", "Sunlight (AM1.5G) offers 33.8 mA/cm² above the band gap of 1.38 eV, of which a film 500 nm thick on a mirror, with no reflection at its front, absorbs 14.8 by direct transitions. With only the radiative loss of a perfect absorber with that gap, a film's efficiency would be 14.4%. That is as uncertain as the absorption near the edge.", "The shift exceeds the gap that it corrects, so the strength of the absorption near the edge is uncertain. Where that absorption is strong, the index is uncertain too, even at long wavelengths. In a magnet one shift for all transitions is crude, and those within an ion's own shell, which colour many such crystals, are missing. Local fields would lower the index and the absorption most for light polarised perpendicular to its layers. In our tests on four layered semiconductors, that index less the one within the layers was 0.2 to 0.6 too high, so a large birefringence may be half the real one, and a small one many times too small or of the wrong sign.", "A weaker band lies below the main absorption, and the onset at 1 per μm may be either's.", "The remaining notes are on the crystal's structure and ground state.", "The magnetic order is undecided, since the lowest states are too close to rank with confidence.", "The crystal has moments on Cu, which has no U, and in our tests on such compounds the gap in r²SCAN+U+rVV10 was typically a third of HSE06's."]}, "run_times": {"this_property": ["HSE06 single point with band energies (18 atoms, 45 k-points, bands at 7 k-points, spin-polarised): 70 s on 16 vCPUs (AMD EPYC).", "r²SCAN+U+rVV10 single point with independent-particle optics, 2 runs (18 atoms, 240 k-points, spin-polarised): 69 s (1 k-point for the optics, 46 empty bands) and 15 min (71 empty bands) on 16 vCPUs (AMD EPYC).", "Together these used 4.5 vCPU-hours."]}}